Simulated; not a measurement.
{"formula": "MgFeSnF6", "space_group": "C2", "property": "orbital make-up of the electronic states", "method": {"name": "r²SCAN+U (U = 2.5 eV on Fe), with Löwdin's projections of the states", "program": "our DFT code", "known_error": "In our tests on eleven compounds of Cr to Ni, VASP's U, which acts on other orbitals than our DFT code's, gave the d states 1 to 9 points more of the valence edge, in one made the lowest empty state another band's, and moved the d states' centre up by up to 0.4 eV and the anion's p down by up to 0.6 in the five where those were compared, while another choice of orbitals often changes a share by 10 to 60% of itself."}, "notes": ["Our DFT code projects the states on free atoms' orbitals, made orthogonal by Löwdin's method, and our own script averages over energy, so counts and shares are approximate.", "A shell's centre is the mean energy of the middle 80% of its filled states, over all its element's atoms, and its marks are the means around their 10% and 90% points. Its count includes its share of the bonds, so a formally empty shell has one too.", "What a shell has below the lowest energy that is counted, as in the 2s bands of N, O and F, is left out, so its count can be short.", "Energies are from the valence-band top, and states are counted down to −12 eV, or −17 for Sn 5s. A shell may have gaps between its marks, so its centre is a mean and needn't be a level. Weight in a distant band can pull a mark far out, and the centre too.", "The U lowers the filled states of the shell that it acts on and raises the empty ones, so these figures depend on its size.", "The shares of the highest filled and the lowest empty state are means over any states that are degenerate with them. Those within 0.3 eV can differ, since a flatter band nearby can outweigh that state.", "The rest of the states lies in shells that aren't named, such as most elements' outer s, or in no orbital, as between the atoms. Most metals' empty p shells aren't projected on, so their neighbours' counts and shares take in part of that weight.", "These states are calculated without spin–orbit coupling, which would split Sn 5p.", "The remaining notes are on the crystal's structure and ground state.", "In our tests on five chlorides and bromides, the gap in r²SCAN with a U was up to 1.5 eV too narrow. We have tested no fluoride, whose gap may be several eV too narrow.", "r²SCAN+U can choose the wrong magnetic order, or give one to a crystal that really has none."], "caution": "The crystal's structure or ground state is in some doubt; see the notes after the results.", "values": {"filled_shells": {"Fe 3d": {"electrons_per_atom": 6.1, "centre_eV": -3.27, "lower_mark_eV": -6.5, "upper_mark_eV": -0.3}, "Sn 5s": {"electrons_per_atom": 1.9, "centre_eV": -4.16, "lower_mark_eV": -8.0, "upper_mark_eV": -1.2}, "Sn 5p": {"electrons_per_atom": 0.7, "centre_eV": -5.78, "lower_mark_eV": -6.8, "upper_mark_eV": -3.6}, "F 2p": {"electrons_per_atom": 5.7, "centre_eV": -5.2, "lower_mark_eV": -6.7, "upper_mark_eV": -3.7}}, "shares_within_0.3_eV_of_the_valence_band_top_percent": {"Fe 3d": 93, "F 2p": 6, "Sn 5s": 1, "the rest": 1}, "shares_within_0.3_eV_of_the_conduction_band_bottom_percent": {"Sn 5p": 57, "Fe 3d": 14, "F 2p": 6, "the rest": 22}, "shares_of_the_highest_filled_state_percent": {"Fe 3d": 87, "F 2p": 10, "Sn 5s": 3, "the rest": 1}, "shares_of_the_lowest_empty_state_percent": {"Sn 5p": 62, "F 2p": 7, "the rest": 31}, "other_spins_edge_below_the_valence_band_top_eV": 0.9, "other_spins_edge_above_the_conduction_band_bottom_eV": 0.1, "top_and_bottom_have_opposite_spins": true}, "structure": {"cell": {"a": 5.291, "b": 9.518, "c": 5.058, "beta": 90.66}, "sites": [["Mg", "2a", 0, 0, 0], ["Fe", "2a", 0, 0.6723, 0], ["Sn", "2b", 0, 0.3463, 0.5], ["F", "4c", 0.1392, 0.8454, 0.7853], ["F", "4c", 0.1816, 0.1454, 0.798], ["F", "4c", 0.1842, 0.5092, 0.7716]], "relaxed_in": "r²SCAN+U (U = 2.5 eV on Fe)", "starting_structure": "a calculated one from the Alexandria database"}, "ground_state": {"method": "r²SCAN+U", "program": "our DFT code", "energy_above_hull_meV_per_atom": 68, "magnetic_order": "ferromagnetic", "kind_of_order_is_decided_in_this_method": false}, "notes_on_the_results": {"notes": ["The remaining notes are on the crystal's structure and ground state.", "The magnetic order is undecided, since the lowest states are too close to rank with confidence.", "The gap depends on the order: in r²SCAN+U and on the same k-points, another state, with opposed spins and no net moment, has a gap that is 0.09 eV wider.", "The electrons with a U may settle in several states, and this is the lowest that a search found in this cell."]}, "run_times": {"this_property": ["Our DFT code, r²SCAN+U single point with density of states (9 atoms, 180 k-points, 1,584-point k-mesh for the density of states, spin-polarised): 54 s on 16 vCPUs (AMD EPYC)."]}}